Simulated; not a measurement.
{"formula": "Mg3Pd12Al", "space_group": "P4/mmm", "property": "orbital make-up of the electronic states", "method": {"name": "r²SCAN, with Löwdin's projections of the states", "program": "our DFT code", "known_error": "In our tests on 61 crystals, our DFT code and VASP agreed within 0.05 eV on a centre and 1 point on a share nine times in ten, but another choice of orbitals often changes a share by 10 to 60% of itself, and typically moves a centre by 0.1 eV, or by 0.3 for an early metal's d and 0.7 for a metal's p."}, "notes": ["Our DFT code projects the states on free atoms' orbitals, made orthogonal by Löwdin's method, and our own script averages over energy, so counts and shares are approximate.", "A shell's centre is the mean energy of the middle 80% of its filled states, over all its element's atoms, and its marks are the means around their 10% and 90% points. Its count includes its share of the bonds, so a formally empty shell has one too.", "Energies are from the Fermi level, and states are counted down to −12 eV, or −17 for Al 3p. A shell may have gaps between its marks, so its centre is a mean and needn't be a level. Weight in a distant band can pull a mark far out, and the centre too.", "Densities of states are of both spins, and are converged to about 5%, except beside narrow peaks and in dips. Those at the Fermi level are averaged over about 0.1 eV, so beside a steep edge they take in its tail.", "The rest of the states lies in shells that aren't named, such as most elements' outer s, or in no orbital, as between the atoms. Most metals' empty p shells aren't projected on, so their neighbours' counts and shares take in part of that weight."], "structure": {"cell": {"a": 3.922, "c": 15.623}, "sites": [["Mg", "1a", 0, 0, 0], ["Mg", "2g", 0, 0, 0.2533], ["Pd", "1c", 0.5, 0.5, 0], ["Pd", "1d", 0.5, 0.5, 0.5], ["Pd", "2h", 0.5, 0.5, 0.2525], ["Pd", "4i", 0, 0.5, 0.1264], ["Pd", "4i", 0, 0.5, 0.3804], ["Al", "1b", 0, 0, 0.5]], "relaxed_in": "r²SCAN", "starting_structure": "a calculated one from the Alexandria database"}, "values": {"filled_shells": {"Pd 4d": {"electrons_per_atom": 9.4, "centre_eV": -2.63, "lower_mark_eV": -4.5, "upper_mark_eV": -0.8}, "Al 3p": {"electrons_per_atom": 1.9, "centre_eV": -3.92, "lower_mark_eV": -5.7, "upper_mark_eV": -1.1}}, "states_at_the_fermi_level_per_eV_per_atom": 0.88, "mean_states_per_eV_per_atom_in_ranges_from_the_fermi_level": {"−1.5 to 0 eV": 1.28, "−0.3 to 0 eV": 1.07, "0 to 0.3 eV": 0.66, "0 to 1.5 eV": 0.29}, "shares_at_the_fermi_level_percent": {"Pd 4d": 82, "Al 3p": 1, "the rest": 17}, "states_at_the_fermi_level_per_eV_per_atom_of_its_element": {"Pd 4d": 0.97, "Al 3p": 0.17}}, "ground_state": {"method": "r²SCAN", "program": "our DFT code", "energy_above_hull_meV_per_atom": 20, "magnetic_order": "none"}, "notes_on_the_results": {"notes": ["Within 1.5 eV of the Fermi level the density of states, per eV and atom and averaged over about 0.1 eV, is highest (2.40) at the lower end of that range. Within 1.5 eV of the Fermi level it is lowest (0.15) at +1.00 eV."]}, "run_times": {"this_property": ["Our DFT code, r²SCAN single point with density of states (16 atoms, 243 k-points, 1,445-point k-mesh for the density of states): 24 s on 16 vCPUs (AMD EPYC)."]}}